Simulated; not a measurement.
{"material": "amorphous SiO₂/largely crystalline HfO₂ with an oxide layer of 75% Dy and 25% Nb", "family": "dipole layers between amorphous silica and largely crystalline hafnia", "design": {"dopant": "Dy", "codopant": "Nb", "share": 25}, "added_cations_1e14_per_cm2": {"Dy": 5.44, "Nb": 1.81}, "method": "Learned potentials made this structure. NEP89 quenched the two films, and PET-MAD relaxed them, and then, with every mass set to 25 u, melted the middle of the stack at 5000 K, held it at 3200 K for 4.5 ps, cooled it to 1400 K in 9 ps and then to 100 K, and relaxed it. r²SCAN in our DFT code at 500 eV (PAW, Γ point, dipole correction) then relaxed it for up to 12 steps, towards 0.12 eV/Å. Atoms tagged 0 stayed where the potentials put them, and those tagged 2 moved as one body. The undoped stacks' and crystalline oxides' values were calculated beforehand in our DFT code, with the same PAW files. A threshold shift is the vacuum step of a blank, which is the same stack with a layer of HfO₂, less this stack's. The learned potential is poor for open 4f shells, so it melted Y in place of Dy, and only the DFT relaxation tells the two apart. There Dy is trivalent, with its 4f electrons held in the core, so their levels are left out of the gap.", "check_against_measurements": "This method missed its check: for six elements, differences between mean shifts were 0.32 V off, where 0.25 was allowed and predicting no change gives 0.44. That supports a large change's direction, and not its size. The other quantities are unchecked. Measured with Dy alone, in other stacks: about −0.25 V from a 1 nm cap, of which an unknown share reached the interface (Van Elshocht et al., Journal of Vacuum Science and Technology B 27, 209, 2009). No measured shift was compared for Nb.", "limits": "There is no silicon channel, gate metal or fixed charge, and the layer was put at the interface by hand. The potentials have no explicit long-range electrostatics. PET-MAD's energies favour large dipoles more than r²SCAN's do, so it probably exaggerates differences between layers. The slab's free faces can set its gap. The melt's height is fixed by an assumed volume for each oxide, which the added thickness mostly repeats.", "note": "This is one small glass. Its step scatters from glass to glass by 0.6 to 1.2 V, depending on the layer, so only the mean of many is a prediction. A state's shares are as our DFT code divides it among the atoms, and another division would give other shares.", "caution": "Some of these results are doubtful; see the notes after them.", "zero_of_the_shifts": "The blank only adds HfO₂ to HfO₂, which should shift nothing, yet its vacuum step lies 0.26 ± 0.05 V from that of the stack with no layer, for an unknown cause. So the zero of these shifts is unsure by about that much, and those from the blank were mostly more negative than the measured ones.", "threshold_shift_of_all_cells_V": {"mean": -0.32, "standard_error": 0.066, "cells": 128, "mean_from_the_stack_with_no_layer": -0.056}, "r2SCAN": {"vacuum_step_hafnia_less_silica_eV": -0.551, "slab_gap_eV": 3.407, "highest_filled_state_shares": {"O": 0.96, "Si": 0.0, "Hf": 0.04, "Nb": 0.0, "Dy": 0.0}, "lowest_empty_state_shares": {"O": 0.38, "Si": 0.0, "Hf": 0.08, "Nb": 0.49, "Dy": 0.04}, "threshold_shift_V": -0.183, "largest_force_left_eV_per_angstrom": 0.118, "dopants": {"Dy": {"effective_coordination_number": 4.69, "oxygen_bond_angstrom": 2.259, "share_of_its_oxygens_on_Si": 0.52, "share_of_its_oxygens_on_Hf": 0.56}, "Nb": {"effective_coordination_number": 5.08, "oxygen_bond_angstrom": 1.943, "share_of_its_oxygens_on_Si": 0.0, "share_of_its_oxygens_on_Hf": 0.82}}, "Si_O_Si_bridges": 40, "oxygens_on_one_Si": 16, "O_O_bonds": 0}, "structure_from_the_learned_potentials": {"cell_angstrom": [10.5, 10.5, 30.0], "elements": "O O Si O O O O O O O Si O O O Si Si O O Si Si O O Si Si O O Si O Si Si O Si Si Si Si Si O Si Si O Si O Si O O O O O Si O O O O O O Si O O O O O O O Si O O Si O O O O O O Hf Hf Hf O O O Hf O O O O O Hf O O O Hf Hf Hf O O O Hf O O O O O Hf O O O O O O O Hf O O O O Hf O Hf O O Hf Hf O O O Hf O O O O O Hf O Hf Hf Hf Hf O Hf O O O Hf O Hf Nb O O O O O O O Dy Dy O O O Dy O Dy O Dy Dy O Nb O", "tags": "1010001011010010111101101000001110001111111110101111000010000010000101112211222121112211111212222121121221212212111112122111222222211112111222211111111111111111111111", "positions_angstrom": [[8.595, 8.795, 10.374], [10.096, 2.97, 6.396], [5.013, 8.974, 10.958], [10.276, 7.886, 8.519], [8.275, 9.634, 7.876], [0.673, 5.413, 7.637], [6.058, 4.873, 11.333], [6.567, 9.819, 5.731], [0.543, 5.917, 9.975], [6.051, 10.138, 10.68], [7.968, 6.648, 6.745], [3.651, 3.789, 13.242], [10.433, 0.871, 7.94], [6.603, 4.826, 8.737], [5.267, 6.148, 11.987], [10.237, 1.318, 6.386], [7.242, 4.546, 20.469], [9.799, 0.6, 12.17], [9.394, 1.488, 13.606], [2.828, 4.636, 12.137], [8.426, 7.992, 5.889], [2.857, 3.841, 10.744], [10.451, 4.127, 12.788], [3.906, 7.888, 8.295], [10.411, 3.615, 11.237], [9.047, 0.356, 5.761], [1.273, 0.52, 8.771], [5.052, 3.951, 6.915], [8.095, 9.594, 6.263], [8.754, 8.41, 8.827], [0.389, 8.535, 16.008], [3.548, 4.056, 14.838], [3.23, 2.378, 10.136], [2.573, 0.771, 6.231], [4.541, 2.48, 7.366], [5.128, 10.182, 6.396], [5.096, 3.751, 15.364], [7.325, 0.957, 18.648], [0.607, 10.081, 11.779], [5.801, 6.046, 13.509], [7.117, 4.363, 10.176], [3.64, 6.038, 11.913], [3.475, 0.409, 12.581], [8.495, 5.292, 10.459], [3.753, 1.435, 11.329], [2.347, 10.496, 7.667], [2.512, 9.865, 15.942], [4.578, 6.407, 8.146], [9.967, 4.641, 10.082], [10.4, 2.8, 13.724], [7.93, 2.096, 13.157], [7.344, 2.804, 10.361], [7.896, 7.128, 8.314], [5.435, 1.147, 7.078], [3.135, 2.264, 6.57], [9.962, 4.317, 7.358], [9.44, 0.576, 14.893], [4.354, 2.448, 8.972], [2.32, 7.533, 8.056], [6.473, 6.124, 6.388], [8.878, 5.3, 6.635], [1.109, 0.936, 5.55], [4.031, 8.555, 9.732], [0.96, 6.769, 8.531], [9.624, 3.639, 8.805], [4.681, 8.892, 7.281], [5.628, 5.337, 7.538], [1.874, 1.88, 9.418], [3.78, 10.468, 5.472], [0.885, 10.152, 10.128], [5.313, 4.597, 18.285], [3.977, 9.409, 12.127], [5.808, 5.668, 22.518], [7.062, 2.166, 24.099], [6.682, 2.733, 20.792], [1.097, 3.902, 16.939], [8.531, 5.67, 22.704], [5.808, 2.166, 22.517], [5.77, 0.417, 24.474], [3.841, 8.891, 19.812], [5.769, 7.423, 24.473], [4.14, 0.198, 20.734], [6.691, 9.268, 16.074], [7.638, 9.889, 18.578], [0.516, 3.918, 24.465], [9.647, 7.418, 22.992], [10.44, 5.246, 15.932], [5.822, 6.77, 16.505], [7.114, 6.841, 19.56], [3.985, 5.954, 17.197], [6.353, 7.78, 14.681], [7.065, 9.165, 24.099], [7.616, 4.191, 16.227], [3.283, 2.169, 22.713], [5.811, 9.163, 22.516], [9.645, 3.918, 22.991], [0.516, 0.418, 24.466], [9.656, 7.469, 20.785], [8.532, 9.167, 22.705], [2.113, 2.39, 19.967], [2.623, 7.491, 16.982], [4.395, 7.421, 23.003], [2.36, 3.235, 15.549], [8.212, 7.416, 24.522], [2.957, 3.918, 24.525], [4.445, 8.451, 14.685], [5.769, 3.92, 24.474], [8.408, 7.541, 17.195], [8.21, 3.918, 24.518], [1.807, 9.167, 24.099], [9.79, 3.963, 20.833], [0.515, 7.418, 24.466], [7.988, 6.364, 14.849], [7.574, 8.587, 13.338], [5.48, 5.73, 20.209], [2.578, 10.467, 18.517], [0.146, 2.293, 20.071], [0.558, 5.662, 22.509], [4.641, 7.065, 18.737], [1.809, 5.666, 24.098], [7.064, 5.668, 24.099], [4.478, 7.375, 20.992], [0.19, 2.606, 18.098], [5.884, 1.671, 19.273], [9.646, 0.419, 22.993], [3.28, 9.171, 22.713], [2.956, 0.419, 24.528], [3.281, 5.67, 22.712], [0.555, 2.166, 22.511], [8.212, 0.417, 24.52], [4.396, 0.419, 23.004], [10.158, 0.431, 20.82], [5.918, 3.126, 17.101], [0.19, 9.085, 20.286], [3.634, 1.471, 19.208], [4.397, 3.92, 23.002], [4.857, 3.802, 20.841], [6.467, 8.092, 17.952], [4.17, 0.83, 13.946], [0.557, 9.163, 22.511], [8.528, 2.167, 22.705], [1.809, 2.168, 24.097], [2.955, 7.418, 24.526], [8.856, 5.709, 20.14], [1.592, 9.069, 17.394], [1.381, 4.952, 12.83], [9.206, 5.113, 13.038], [4.976, 9.481, 18.247], [1.899, 8.323, 19.585], [3.304, 5.661, 15.183], [0.294, 8.598, 12.331], [9.337, 5.267, 18.34], [8.908, 7.504, 12.159], [4.595, 10.463, 15.893], [1.838, 0.221, 12.634], [7.258, 1.556, 17.142], [8.24, 1.823, 19.701], [8.956, 9.685, 16.468], [2.474, 4.82, 17.9], [7.254, 4.379, 14.0], [10.407, 9.578, 18.33], [7.673, 0.864, 11.162], [2.426, 7.866, 14.743], [4.349, 1.862, 17.259], [8.751, 5.775, 16.519], [5.748, 7.54, 11.342]]}, "structure_after_r2SCAN": {"cell_angstrom": [10.5, 10.5, 30.0], "elements": "O O Si O O O O O O O Si O O O Si Si O O Si Si O O Si Si O O Si O Si Si O Si Si Si Si Si O Si Si O Si O Si O O O O O Si O O O O O O Si O O O O O O O Si O O Si O O O O O O Hf Hf Hf O O O Hf O O O O O Hf O O O Hf Hf Hf O O O Hf O O O O O Hf O O O O O O O Hf O O O O Hf O Hf O O Hf Hf O O O Hf O O O O O Hf O Hf Hf Hf Hf O Hf O O O Hf O Hf Nb O O O O O O O Dy Dy O O O Dy O Dy O Dy Dy O Nb O", "tags": "1010001011010010111101101000001110001111111110101111000010000010000101112211222121112211111212222121121221212212111112122111222222211112111222211111111111111111111111", "positions_angstrom": [[8.636, 8.813, 10.367], [10.096, 2.97, 6.396], [5.042, 8.974, 10.946], [10.276, 7.886, 8.519], [8.275, 9.634, 7.876], [0.673, 5.413, 7.637], [6.103, 4.846, 11.299], [6.567, 9.819, 5.731], [0.546, 5.936, 9.976], [6.052, 10.166, 10.689], [7.968, 6.648, 6.745], [3.904, 3.779, 13.176], [10.433, 0.871, 7.94], [6.603, 4.826, 8.737], [5.433, 6.168, 11.968], [10.237, 1.318, 6.386], [7.705, 4.541, 20.281], [9.923, 0.626, 12.119], [9.593, 1.512, 13.559], [3.027, 4.638, 12.127], [8.426, 7.992, 5.889], [2.962, 3.876, 10.718], [10.664, 4.129, 12.729], [3.906, 7.888, 8.295], [10.568, 3.608, 11.184], [9.047, 0.356, 5.761], [1.273, 0.52, 8.771], [5.052, 3.951, 6.915], [8.095, 9.594, 6.263], [8.754, 8.41, 8.827], [0.806, 8.546, 15.892], [3.886, 4.068, 14.771], [3.231, 2.386, 10.12], [2.573, 0.771, 6.231], [4.541, 2.48, 7.366], [5.128, 10.182, 6.396], [5.451, 3.779, 15.261], [7.775, 0.994, 18.523], [0.725, 10.105, 11.774], [6.101, 6.104, 13.435], [7.15, 4.312, 10.153], [3.8, 6.069, 11.968], [3.568, 0.423, 12.56], [8.524, 5.236, 10.459], [3.767, 1.431, 11.29], [2.347, 10.496, 7.667], [2.876, 9.909, 15.79], [4.578, 6.407, 8.146], [10.006, 4.627, 10.078], [10.606, 2.813, 13.67], [8.111, 2.116, 13.179], [7.386, 2.752, 10.359], [7.896, 7.128, 8.314], [5.435, 1.147, 7.078], [3.135, 2.264, 6.57], [9.962, 4.317, 7.358], [9.731, 0.583, 14.818], [4.354, 2.448, 8.972], [2.32, 7.533, 8.056], [6.473, 6.124, 6.388], [8.878, 5.3, 6.635], [1.109, 0.936, 5.55], [4.049, 8.552, 9.731], [0.96, 6.769, 8.531], [9.624, 3.639, 8.805], [4.681, 8.892, 7.281], [5.628, 5.337, 7.538], [1.865, 1.903, 9.404], [3.78, 10.468, 5.472], [0.968, 10.141, 10.123], [5.714, 4.618, 18.147], [3.991, 9.384, 12.122], [6.275, 5.669, 22.379], [7.53, 2.167, 23.96], [7.16, 2.739, 20.673], [1.445, 4.011, 16.87], [8.998, 5.671, 22.565], [6.276, 2.168, 22.378], [6.238, 0.418, 24.335], [4.294, 8.892, 19.701], [6.236, 7.424, 24.334], [4.583, 0.213, 20.603], [7.098, 9.296, 15.977], [8.072, 9.921, 18.447], [0.983, 3.92, 24.327], [10.114, 7.419, 22.853], [10.836, 5.323, 15.72], [6.226, 6.801, 16.385], [7.563, 6.833, 19.404], [4.383, 5.991, 17.088], [6.692, 7.863, 14.58], [7.532, 9.166, 23.96], [7.994, 4.27, 16.078], [3.75, 2.17, 22.574], [6.278, 9.164, 22.377], [10.112, 3.919, 22.852], [0.984, 0.419, 24.327], [10.113, 7.458, 20.634], [9.0, 9.168, 22.566], [2.566, 2.41, 19.834], [3.082, 7.564, 16.858], [4.862, 7.422, 22.865], [2.708, 3.267, 15.521], [8.679, 7.417, 24.383], [3.424, 3.919, 24.387], [4.806, 8.509, 14.603], [6.236, 3.922, 24.335], [8.829, 7.572, 17.078], [8.677, 3.919, 24.379], [2.275, 9.168, 23.96], [10.249, 3.977, 20.682], [0.982, 7.419, 24.327], [8.357, 6.473, 14.696], [7.796, 8.728, 13.183], [5.936, 5.73, 20.067], [3.03, 10.507, 18.348], [0.598, 2.297, 19.95], [1.026, 5.663, 22.371], [5.071, 7.086, 18.616], [2.276, 5.667, 23.959], [7.531, 5.669, 23.96], [4.944, 7.378, 20.86], [0.609, 2.642, 17.988], [6.343, 1.707, 19.15], [10.113, 0.42, 22.854], [3.748, 9.172, 22.574], [3.424, 0.42, 24.389], [3.748, 5.671, 22.573], [1.023, 2.167, 22.372], [8.679, 0.418, 24.382], [4.864, 0.42, 22.866], [10.619, 0.431, 20.691], [6.341, 3.152, 16.982], [0.636, 9.087, 20.175], [4.084, 1.487, 19.084], [4.864, 3.922, 22.863], [5.332, 3.798, 20.704], [6.884, 8.111, 17.833], [4.392, 0.852, 13.846], [1.025, 9.164, 22.372], [8.996, 2.168, 22.566], [2.277, 2.169, 23.959], [3.422, 7.419, 24.388], [9.322, 5.702, 19.96], [2.02, 9.116, 17.281], [1.587, 4.932, 12.816], [9.431, 5.126, 12.94], [5.41, 9.51, 18.147], [2.348, 8.372, 19.449], [3.661, 5.679, 15.089], [0.442, 8.609, 12.289], [9.838, 5.299, 18.147], [9.103, 7.505, 12.121], [4.955, 10.502, 15.779], [1.931, 0.258, 12.658], [7.72, 1.618, 17.03], [8.706, 1.827, 19.584], [9.373, 9.7, 16.401], [2.841, 4.918, 17.814], [7.516, 4.42, 13.909], [10.845, 9.601, 18.222], [7.719, 0.818, 11.231], [2.769, 7.908, 14.627], [4.793, 1.887, 17.132], [9.158, 5.842, 16.339], [5.831, 7.568, 11.29]]}, "notes_on_the_results": {"known_limit": "Where our DFT code holds a lanthanide's 4f shell in the core, it uses pslibrary's PAW files with an added f projector. That projector was set by agreement with VASP, so a repeat in VASP isn't wholly independent. "}, "run_times": ["melt and quench of 2 cells with the learned potential PET-MAD, 64 runs (166 atoms): 2,020 to 5,031 s each on 4 vCPUs (AMD EPYC, Intel Xeon).", "r²SCAN relaxation in our DFT code, 128 runs (166 atoms): 117 to 952 s each on 16 vCPUs (AMD EPYC, Intel Xeon).", "HSE06 single point in our DFT code, 4 runs (166 atoms): 514 to 1,185 s each on 16 vCPUs (AMD EPYC, Intel Xeon)."]}